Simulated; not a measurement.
{"formula": "CsTbCdSe3", "space_group": "Cmcm", "property": "refractive index and optical absorption", "method": {"name": "r²SCAN+rVV10 by independent particles, moved to HSE06's gap, without excitons, local fields, phonons or spin–orbit coupling", "program": "our DFT code"}, "notes": ["The 4f electrons of Tb are held in the core, so every transition from or to them is missing, and the real crystal can absorb light below these onsets.", "The onsets share the error of HSE06's gap. In our tests on six semiconductors with 4f electrons in the core, HSE06's gap was narrower than the measured one, mostly an edge of absorption, by 0.35 eV on average and by up to 0.6.", "The remaining notes are on the crystal's structure and ground state.", "Tb is calculated as trivalent, with its 4f electrons held in the core, so their moment and levels are left out. Its PAW file is pslibrary's, regenerated with an added f projector that was set by agreement with VASP.", "The gap in r²SCAN+rVV10 is usually too narrow, but the 4f levels that are left out, above all Pr's and Tb's, can really lie inside a wide gap, and make the real one narrower still."], "structure": {"cell": {"a": 4.254, "b": 15.818, "c": 11.094}, "sites": [["Cs", "4c", 0, 0.257, 0.25], ["Tb", "4a", 0, 0, 0], ["Cd", "4c", 0, 0.5427, 0.25], ["Se", "4c", 0, 0.9405, 0.25], ["Se", "8f", 0, 0.3787, 0.5449]], "relaxed_in": "r²SCAN+rVV10", "starting_structure": "a measured one from the Crystallography Open Database"}, "values": {"refractive_index_at_long_wavelengths": 2.32, "electronic_permittivity": 5.37, "refractive_index_at_589_nm": 2.46, "refractive_index_at_589_nm_by_polarisation": {"along a": 2.5, "along b": 2.36, "along c": 2.52}, "birefringence_at_long_wavelengths": 0.124, "birefringence_at_589_nm": 0.16, "abbe_number": 12, "onset_of_direct_absorption_at_1_per_μm_eV": 3.18, "onset_above_band_gap_eV": 0.08, "onset_of_direct_absorption_at_10_per_μm_eV": 3.59, "direct_absorption_at_589_nm_per_μm": 0, "efficiency_of_an_ideal_solar_cell_0.5_μm_thick_by_direct_absorption_percent": 2.9}, "ground_state": {"method": "r²SCAN+rVV10", "program": "our DFT code", "energy_above_hull_meV_per_atom": 0, "magnetic_order_without_4f_moments": "none"}, "notes_on_the_results": {"notes": ["Every transition is moved up by 0.46 eV, which makes the least direct gap 3.10 eV, as in HSE06. That is also its band gap.", "The transition across r²SCAN+rVV10's least direct gap, at Γ, is allowed: its Kane energy 2|p|²/m is 1.35 eV, as a mean over polarisations (4.1 along a, 0.00 along b and 0.00 along c). Another strong transition lies only 0.10 eV higher, and isn't counted.", "The polarisations' onsets lie close together: their spread, from where one reaches 1 per μm to where all do, is 0.08 eV.", "Up to 10 eV, the mean ε₂, smoothed, has peaks of 8.7 at 4.6 eV, 8.2 at 5.3 eV and 7.3 at 6.0 eV.", "Sunlight (AM1.5G) offers 1.4 mA/cm² above the band gap of 3.10 eV, of which a film 500 nm thick on a mirror, with no reflection at its front, absorbs 1.1. With only the radiative loss of a perfect absorber with that gap, a film's efficiency would be 2.9%."], "on_the_method": {"known_error": "We have no test with 4f electrons held in the core, and in our tests on 54 other crystals with direct gaps over 1.2 eV, it missed the refractive index measured below the gap by 3% on average."}}, "run_times": {"this_property": ["Our DFT code, HSE06 single point with band energies (12 atoms, 24 k-points, bands at 3 k-points): 69 s on 16 vCPUs (AMD EPYC).", "Our DFT code, r²SCAN+rVV10 single point with independent-particle optics, 2 runs (12 atoms, 81 k-points): 47 s (1 k-point for the optics, 38 empty bands) and 11 min (76 empty bands) on 4 vCPUs (AMD EPYC).", "Together these used 67 vCPU-minutes."]}}